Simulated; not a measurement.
{"formula": "Ni6InAl", "space_group": "P4/mmm", "property": "magnetic moments under pressure", "method": {"name": "r²SCAN, from cells of slightly less and more volume with the shape and atoms relaxed, at 0 K", "program": "dft", "known_error": "In our tests of r²SCAN on three strongly magnetic metals, the net moment's fall with pressure was within 12% of the measured one in two of them, but three times too small in YFe₂, and in 29 crystals whose d ln m/d ln V was 1 or more, another meta-GGA found no magnetic order in half, and typically differed by a factor of two in the rest."}, "notes": ["The remaining notes are on the crystal's structure and ground state.", "r²SCAN can give a metal moments that are too large, or that the real one lacks, and can choose the wrong order."], "values": {"log_moment_slope_with_log_volume": 1.06, "hydrostatic_bulk_modulus_GPa": 186}, "structure": {"cell": {"a": 3.621, "c": 7.203}, "sites": [["Ni", "1a", 0, 0, 0], ["Ni", "1b", 0, 0, 0.5], ["Ni", "4i", 0, 0.5, 0.2657], ["In", "1c", 0.5, 0.5, 0], ["Al", "1d", 0.5, 0.5, 0.5]], "relaxed_in": "r²SCAN", "starting_structure": "a calculated one from the Alexandria database"}, "ground_state": {"method": "r²SCAN", "program": "dft", "energy_above_hull_meV_per_atom": 41, "magnetic_order": "ferromagnetic"}, "notes_on_the_results": {"notes": ["With 2% less and more volume (steps of 0.02 in ln V), and the shape and atoms relaxed, in the same magnetic order, the pressure changes by +3.90 and −3.54 GPa, which is a bulk modulus of 186 GPa. Each 1% of volume changes a by 0.33% and c by 0.34%.", "The integral of the spin density's size, which is 0.32 μB per atom, changes by −2.08% when squeezed and by +2.18% when stretched, so d ln m/d ln V is 1.06. The net moment changes by −0.023 and +0.025 μB per formula unit."]}, "run_times": {"this_property": ["r²SCAN relaxation in a fixed cell, 5 runs (8 atoms, 968 k-points, spin-polarised): from 14 s (1 step) to 27 s (3 steps) on 16 vCPUs, summing to 87 s."]}}